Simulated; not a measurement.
{"formula": "SrYAuTe2Se", "space_group": "Cmcm", "property": "phonon spectrum", "method": {"name": "harmonic phonons by finite displacements in r²SCAN+rVV10", "program": "Our DFT code for the forces and phonopy 4.13 for the interpolation, with our own scripts for the force constants and sums", "known_error": "In our tests of r²SCAN, 11 of 136 crystals with a measured structure had an imaginary mode, and in 7 crystals whose lowest mode was at 20i to 73i cm⁻¹, VASP's lay within 9 cm⁻¹ of it."}, "notes": ["The force constants are from frozen waves at 6 distinct wavevectors, on a superlattice that is at least 8 Å across.", "The LO–TO splitting is from Born charges and ε∞ found by perturbation theory in our DFT code with r²SCAN.", "The optical frequencies at Γ are without the shift of the longitudinal modes.", "The zone's boundary is listed only where a wave doubles the cell.", "The dispersion's lines are in the reciprocal axes of the conventional cell, and run from Γ up to the wave that doubles the primitive cell. A point with * is interpolated, which is least sure for the lowest branches, and can make a real mode imaginary. At ζ = 0 the longitudinal modes have their shift for that direction. On a superlattice under 10 Å across, a low mode with * can be off by half or more, as one was in our test of HfVGe.", "A negative frequency is an imaginary one.", "Wavevectors q are in the reciprocal axes of the conventional cell. After ≡ comes the shortest equivalent one.", "The values leave out spin–orbit coupling.", "The remaining notes are on the crystal's structure and ground state.", "Without spin–orbit coupling, a narrow gap in r²SCAN+rVV10 of a compound of Sb, Te, Hg or Tl can be too wide as well as too narrow.", "With spin–orbit coupling a gap in r²SCAN+rVV10 is usually too narrow, so it needn't be nearer the real one than the gap without."], "caution": "Some of these results are doubtful; see the notes after them.", "structure": {"cell": {"a": 4.325, "b": 14.495, "c": 10.779}, "sites": [["Sr", "4c", 0, 0.2606, 0.25], ["Y", "4a", 0, 0, 0], ["Au", "4c", 0, 0.5267, 0.25], ["Te", "8f", 0, 0.3523, 0.5553], ["Se", "4c", 0, 0.9185, 0.25]], "relaxed_in": "r²SCAN+rVV10", "starting_structure": "a calculated one from the Open Quantum Materials Database"}, "values": {"has_imaginary_modes": true, "most_imaginary_frequency_cm-1": -23, "most_imaginary_at": "q = (1, 0, 0) ≡ (0, 1, 0)", "highest_frequency_cm-1": 194, "optical_frequencies_at_gamma_cm-1": [-13, 13, 38, 38, 45, 49, 52, 63, 68, 77, 83, 89, 92, 96, 96, 105, 111, 116, 117, 119, 122, 124, 134, 137, 140, 140, 142, 145, 149, 159, 160, 163, 173], "highest_longitudinal_frequency_at_gamma_cm-1": 194, "frequencies_at_zone_boundary_cm-1": {"q = (1, 0, 0) ≡ (0, 1, 0)": [-23, -4, 30, 32, 36, 40, 41, 41, 51, 60, 62, 65, 71, 83, 85, 86, 95, 99, 102, 114, 120, 121, 124, 125, 125, 126, 129, 140, 141, 144, 145, 149, 155, 160, 173, 193], "q = (1, 0, 1/2) ≡ (0, 1, 1/2)": [-16, -16, 34, 34, 38, 38, 46, 46, 52, 52, 75, 75, 75, 75, 88, 88, 94, 94, 100, 100, 116, 116, 124, 124, 126, 126, 136, 136, 143, 143, 152, 152, 160, 160, 184, 184], "q = (0, 0, 1/2)": [3, 3, 27, 27, 29, 29, 40, 40, 51, 51, 74, 74, 77, 77, 88, 88, 97, 97, 101, 101, 116, 116, 123, 123, 135, 135, 139, 139, 141, 141, 155, 155, 166, 166, 174, 174], "q = (1/2, 1/2, 0)": [28, 28, 34, 37, 37, 43, 60, 65, 67, 75, 76, 76, 81, 82, 90, 95, 99, 104, 110, 113, 121, 121, 125, 130, 132, 137, 139, 140, 140, 141, 151, 156, 160, 163, 169, 177], "q = (1/2, 1/2, 1/2)": [31, 31, 36, 36, 39, 39, 64, 64, 77, 77, 78, 78, 84, 84, 86, 86, 97, 97, 110, 110, 123, 123, 128, 128, 133, 133, 140, 140, 147, 147, 152, 152, 162, 162, 172, 172]}, "dispersion_cm-1": {"(ζ, 0, 0)": {"ζ = 0": [-12, 0, 0, 0, 13, 38, 38, 45, 49, 52, 63, 68, 77, 83, 89, 93, 96, 96, 105, 111, 116, 117, 119, 122, 130, 134, 137, 140, 140, 145, 149, 159, 160, 163, 173, 186], "ζ = 1/2*": [28, 29, 34, 37, 38, 43, 61, 65, 66, 75, 76, 79, 79, 82, 89, 96, 96, 107, 108, 113, 120, 123, 124, 131, 132, 138, 139, 140, 140, 140, 150, 156, 160, 162, 169, 177], "ζ = 1": [-23, -4, 30, 32, 36, 40, 41, 41, 51, 60, 62, 65, 71, 83, 85, 86, 95, 99, 102, 114, 120, 121, 124, 125, 125, 126, 129, 140, 141, 144, 145, 149, 155, 160, 173, 193]}, "(0, ζ, 0)": {"ζ = 0": [-13, 0, 0, 0, 13, 38, 38, 45, 49, 52, 63, 68, 77, 83, 89, 92, 96, 105, 105, 111, 117, 119, 122, 124, 126, 134, 137, 140, 140, 142, 148, 149, 159, 161, 163, 194], "ζ = 1/2*": [-19, 5, 18, 29, 34, 35, 39, 45, 48, 56, 58, 69, 73, 76, 87, 89, 102, 104, 108, 109, 118, 119, 122, 124, 125, 130, 134, 140, 141, 143, 147, 148, 155, 162, 169, 193], "ζ = 1": [-23, -4, 30, 32, 36, 40, 41, 41, 51, 60, 62, 65, 71, 83, 85, 86, 95, 99, 102, 114, 120, 121, 124, 125, 125, 126, 129, 140, 141, 144, 145, 149, 155, 160, 173, 193]}, "(0, 0, ζ)": {"ζ = 0": [-13, 0, 0, 0, 13, 38, 38, 45, 49, 52, 63, 68, 77, 83, 89, 92, 96, 97, 105, 111, 116, 119, 122, 124, 134, 136, 137, 140, 142, 145, 149, 159, 160, 161, 173, 181], "ζ = 1/4*": [-10, 11, 14, 15, 25, 39, 40, 40, 47, 58, 59, 71, 80, 82, 84, 95, 96, 97, 104, 105, 115, 117, 122, 124, 134, 136, 137, 140, 141, 142, 152, 158, 162, 165, 172, 179], "ζ = 1/2": [3, 3, 27, 27, 29, 29, 40, 40, 51, 51, 74, 74, 77, 77, 88, 88, 97, 97, 101, 101, 116, 116, 123, 123, 135, 135, 139, 139, 141, 141, 155, 155, 166, 166, 174, 174]}}, "density_of_states": {"bin_width_cm-1": 10, "percent_of_modes": [0, 1, 4, 8, 4, 3, 6, 7, 6, 6, 8, 5, 7, 8, 9, 9, 4, 2, 1, 0], "percent_imaginary": 0.8}, "mean_frequency_cm-1": null, "zero_point_energy_meV_per_atom": null, "vibrational_entropy_J_per_K_mol_atoms": null, "isochoric_heat_capacity_J_per_K_mol_atoms": null}, "ground_state": {"method": "r²SCAN+rVV10", "program": "our DFT code", "energy_above_hull_meV_per_atom": 63, "magnetic_order": "none"}, "notes_on_the_results": {"notes": ["There are imaginary modes at 3 of the 6 wavevectors that were calculated. The lowest calculated mode is 23i cm⁻¹ at the zone-boundary point q = (1, 0, 0) ≡ (0, 1, 0). It has 75% of its kinetic energy on Au and 14% on Te, and moves the atoms mostly along a. Au moves furthest. So the crystal would probably distort at 0 K, unless zero-point motion prevents it. Heat can make such a structure stable, which harmonic phonons can't show.", "The sums over the modes don't count as values, since they need every mode to be real. With every imaginary mode, which is 0.8% of all, taken as a real one of the same size, the sums over the zone give a mean frequency of 100 cm⁻¹, a zero-point energy of 18.7 meV per atom, and at 298 K an entropy of 47.1 and a heat capacity of 24.4 J/(K·mol of atoms)."]}, "run_times": {"this_property": ["Our DFT code, r²SCAN+rVV10 single point (12 atoms, 96 k-points): 18 s on 4 vCPUs (AMD EPYC).", "Our DFT code, r²SCAN+rVV10 single point, 54 runs: from 12 s (12 atoms, 96 k-points) to 50 s (24 atoms, 48 k-points) on 16 vCPUs, summing to 29 min.", "Our DFT code, r²SCAN DFPT permittivity and Born charges with their ground state (12 atoms, 80 k-points, 240-point k-mesh for the density and further k-points of its own for the field's response): 2.0 min on 16 vCPUs (AMD EPYC).", "phonopy, phonon spectrum and thermal properties from given force constants (12 atoms): 2 s on 4 vCPUs (AMD EPYC).", "phonopy, phonon density of states from given force constants (12 atoms): 2 s on 4 vCPUs (AMD EPYC).", "phonopy, phonon dispersion from given force constants (12 atoms): 1 s on 4 vCPUs (AMD EPYC).", "Together these used 8.3 vCPU-hours."]}}